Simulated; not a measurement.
{"material": "amorphous SiO₂/largely crystalline HfO₂ with an oxide layer of 50% Be and 50% V, at 10.9×10¹⁴ cations/cm²", "family": "thinner and thicker dipole layers between amorphous silica and largely crystalline hafnia", "design": {"dopant": "V", "codopant": "Be", "share": 50, "cations": 12}, "added_cations_1e14_per_cm2": {"Be": 5.44, "V": 5.44}, "method": "Learned potentials made this structure. NEP89 quenched the two films, and PET-MAD relaxed them, and then, with every mass set to 25 u, melted the middle of the stack at 5000 K, held it at 3200 K for 4.5 ps, cooled it to 1400 K in 9 ps and then to 100 K, and relaxed it. r²SCAN at 500 eV (PAW, Γ point, dipole correction) then relaxed it for up to 12 steps, towards 0.12 eV/Å. Atoms tagged 0 stayed where the potentials put them, and those tagged 2 moved as one body. The undoped stacks' and crystalline oxides' values were calculated beforehand in the DFT code, with the same PAW files. A threshold shift is the vacuum step of a blank, which is the same stack with a layer of HfO₂, less this stack's. The blank's layer has as many cations as this one. What HSE06 adds to the blank is taken from a blank with eight. No cell was tested for whether bonds still join the silica to the hafnia.", "check_against_measurements": "At this dose the method failed its check. With La, Al and Y, mean shifts from the blank were 0.37 V off, where predicting no shift gives 0.29, though the three came out in the measured order. From the stack with no layer, which wasn't the check's zero, they were 0.20 V off. The measured values were interpolated or scaled from other doses, and the other elements and quantities are unchecked at this one. No measured shift was compared for Be. No measured shift was compared for V.", "limits": "There is no silicon channel, gate metal or fixed charge, and the layer was put at the interface by hand. The potentials have no explicit long-range electrostatics. PET-MAD's energies favour large dipoles more than r²SCAN's do, so it probably exaggerates differences between layers. The slab's free faces can set its gap. The melt's height is fixed by an assumed volume for each oxide, which the added thickness mostly repeats.", "note": "This is one small glass. Its step scatters from glass to glass by 0.6 to 1.2 V, depending on the layer, so only the mean of many is a prediction. A state's shares are as the DFT code divides it among the atoms, and another division would give other shares.", "zero_of_the_shifts": "The blank only adds HfO₂ to HfO₂, which should shift nothing, yet its vacuum step lies 0.41 ± 0.05 V from that of the stack with no layer, for an unknown cause. So the zero of these shifts is unsure by about that much, and those from the blank were mostly more negative than the measured ones. This layer's mean shift is negative from the blank and positive from the stack with no layer, so the calculation doesn't show which way it moves a threshold.", "threshold_shift_of_all_cells_V": {"mean": -0.042, "standard_error": 0.078, "cells": 124, "mean_from_the_stack_with_no_layer": 0.357}, "r2SCAN": {"vacuum_step_hafnia_less_silica_eV": -2.337, "slab_gap_eV": 1.74, "highest_filled_state_shares": {"O": 0.94, "Si": 0.03, "Hf": 0.01, "V": 0.0, "Be": 0.02}, "lowest_empty_state_shares": {"O": 0.26, "Si": 0.0, "Hf": 0.02, "V": 0.72, "Be": 0.0}, "threshold_shift_V": 0.454, "largest_force_left_eV_per_angstrom": 0.103, "dopants": {"Be": {"effective_coordination_number": 3.1, "oxygen_bond_angstrom": 1.565, "share_of_its_oxygens_on_Si": 0.53, "share_of_its_oxygens_on_Hf": 0.42}, "V": {"effective_coordination_number": 4.16, "oxygen_bond_angstrom": 1.741, "share_of_its_oxygens_on_Si": 0.09, "share_of_its_oxygens_on_Hf": 0.65}}, "Si_O_Si_bridges": 42, "oxygens_on_one_Si": 12, "O_O_bonds": 0}, "structure_from_the_learned_potentials": {"cell_angstrom": [10.5, 10.5, 30.0], "elements": "O O O Si O O O Si Si Si O O O O Si O O O O O O O O O O Si Si O O O Si Si O Si O O Si O O O Si Si Si O Si O O Si O O O O O O O O Si O Si O O Si Si O Si O Si Si O Si O O O Hf O O Hf O O Hf O O O Hf O O Hf Hf Hf O O Hf Hf O O O Hf Hf O O O O O O O Hf O Hf Hf Hf O O O O O O O Hf O O Hf O O Hf O Hf O O O Hf Hf O Hf O O O O O O O O Hf Hf O O O O O V O Be Be O O V O O O O Be Be O V V O V Be O O O O O O V O Be O", "tags": "100111011010110110000010100110101110001000001010011100100010110000110111221221111112122221112211212222122111121212221111221121111111212112222121111111111111111111111111111111111", "positions_angstrom": [[6.634, 8.691, 12.156], [8.244, 7.063, 5.188], [1.873, 1.411, 7.008], [2.087, 2.538, 11.396], [1.787, 2.893, 12.903], [2.44, 6.209, 10.109], [1.326, 9.439, 7.277], [6.658, 4.766, 10.824], [9.915, 2.66, 9.665], [7.905, 9.722, 8.484], [6.646, 0.922, 11.681], [9.821, 8.393, 6.467], [6.266, 5.991, 11.79], [8.474, 7.139, 16.12], [4.308, 3.884, 6.397], [8.549, 9.304, 14.532], [5.481, 3.816, 10.23], [9.495, 9.501, 8.814], [7.973, 9.884, 5.273], [5.726, 4.216, 5.674], [7.394, 2.097, 5.541], [3.8, 10.243, 7.502], [8.189, 1.864, 13.46], [7.485, 3.846, 7.59], [7.344, 5.558, 9.559], [7.238, 3.66, 5.977], [0.405, 1.994, 6.757], [0.803, 2.572, 10.438], [7.456, 3.648, 11.708], [1.698, 5.361, 7.744], [4.54, 3.448, 15.466], [2.68, 9.256, 8.124], [3.041, 3.719, 10.588], [3.088, 10.07, 11.06], [8.87, 1.818, 10.618], [7.784, 0.582, 7.603], [1.443, 4.853, 6.213], [3.001, 4.612, 5.702], [4.673, 9.82, 10.891], [8.394, 4.509, 5.199], [8.338, 4.94, 8.448], [3.43, 1.327, 7.397], [1.965, 6.646, 8.683], [0.536, 7.417, 8.74], [6.511, 7.221, 12.83], [4.382, 4.26, 8.001], [9.408, 4.176, 9.424], [0.031, 8.687, 7.869], [7.431, 8.528, 7.445], [2.384, 9.705, 9.644], [2.906, 1.169, 11.316], [5.175, 7.158, 13.774], [0.649, 3.451, 6.12], [0.347, 5.81, 5.41], [7.021, 9.701, 9.785], [4.195, 2.248, 6.31], [9.213, 5.822, 5.725], [9.158, 5.789, 7.352], [6.237, 9.919, 11.176], [9.852, 1.128, 5.877], [4.314, 3.787, 17.086], [8.936, 7.753, 14.625], [8.248, 0.815, 6.049], [3.086, 7.684, 8.064], [8.273, 8.459, 6.03], [10.147, 2.132, 8.152], [3.844, 6.226, 13.87], [4.18, 3.411, 9.381], [3.798, 1.894, 8.869], [7.805, 2.059, 11.833], [3.321, 5.616, 12.54], [3.367, 2.406, 15.032], [9.114, 1.181, 22.536], [5.19, 10.018, 23.237], [7.571, 5.697, 19.816], [3.917, 2.875, 24.434], [5.39, 6.339, 22.924], [3.474, 0.61, 19.507], [7.195, 7.09, 21.919], [3.262, 4.941, 20.336], [2.74, 6.895, 14.904], [10.124, 6.134, 20.63], [4.966, 6.946, 16.82], [2.81, 7.901, 24.18], [2.431, 9.284, 12.268], [1.022, 4.551, 22.741], [5.284, 2.805, 22.894], [7.744, 1.139, 24.072], [0.352, 6.548, 22.724], [7.926, 6.954, 13.605], [4.921, 6.41, 20.783], [6.64, 0.283, 20.446], [2.57, 4.554, 24.043], [3.371, 9.856, 24.629], [8.744, 3.961, 22.119], [2.191, 6.714, 20.98], [10.452, 2.75, 23.001], [1.387, 1.289, 19.759], [5.989, 8.287, 23.726], [6.838, 6.126, 24.421], [3.776, 4.458, 22.398], [6.304, 4.524, 22.517], [4.9, 0.249, 14.429], [8.704, 9.66, 24.034], [1.116, 8.496, 23.271], [9.526, 0.516, 14.537], [5.292, 4.323, 19.427], [10.151, 4.197, 19.742], [7.136, 3.954, 20.543], [7.965, 7.76, 23.595], [7.719, 1.187, 15.84], [9.113, 2.808, 24.554], [7.084, 5.184, 17.31], [1.439, 2.884, 24.606], [1.54, 6.31, 24.485], [1.094, 0.892, 23.066], [5.257, 9.576, 21.119], [5.853, 6.277, 18.636], [0.505, 2.185, 15.208], [8.207, 9.72, 20.833], [10.201, 9.989, 22.472], [3.844, 7.928, 22.522], [1.67, 4.459, 16.143], [3.221, 5.845, 16.729], [6.128, 0.196, 24.812], [3.84, 8.091, 20.454], [2.994, 2.962, 19.797], [0.857, 10.315, 20.846], [0.452, 2.725, 20.88], [8.389, 7.6, 20.307], [1.069, 6.986, 19.08], [9.51, 8.03, 22.126], [7.876, 4.452, 23.919], [1.526, 6.991, 17.036], [6.407, 1.077, 22.507], [2.298, 8.606, 19.263], [9.875, 0.818, 18.914], [6.638, 2.891, 24.402], [9.268, 6.184, 23.931], [3.794, 1.079, 22.558], [3.995, 6.167, 24.443], [4.579, 2.4, 18.741], [2.669, 1.275, 24.205], [3.622, 6.25, 18.748], [0.014, 7.448, 14.612], [8.239, 9.758, 17.752], [5.799, 2.292, 20.61], [8.472, 3.142, 19.452], [3.641, 0.448, 15.353], [1.491, 0.018, 18.048], [1.952, 2.143, 14.225], [7.123, 2.095, 14.683], [10.023, 8.361, 18.941], [9.716, 5.651, 18.122], [8.626, 5.582, 16.814], [0.362, 2.976, 17.987], [0.112, 0.075, 13.073], [6.279, 0.94, 18.494], [5.97, 2.982, 14.992], [4.848, 8.508, 16.887], [1.258, 7.224, 15.431], [1.51, 4.966, 19.23], [3.209, 10.0, 18.127], [10.112, 9.977, 17.998], [2.207, 0.425, 14.365], [0.361, 3.465, 16.353], [2.903, 5.313, 11.158], [3.478, 9.362, 16.368], [9.326, 4.296, 15.85], [4.205, 4.972, 14.943], [3.944, 1.072, 17.175], [6.816, 7.93, 19.112], [4.549, 8.91, 18.546], [7.02, 0.119, 17.052], [10.257, 10.214, 16.331], [1.542, 10.098, 13.15], [6.042, 9.458, 16.426]]}, "structure_after_r2SCAN": {"cell_angstrom": [10.5, 10.5, 30.0], "elements": "O O O Si O O O Si Si Si O O O O Si O O O O O O O O O O Si Si O O O Si Si O Si O O Si O O O Si Si Si O Si O O Si O O O O O O O O Si O Si O O Si Si O Si O Si Si O Si O O O Hf O O Hf O O Hf O O O Hf O O Hf Hf Hf O O Hf Hf O O O Hf Hf O O O O O O O Hf O Hf Hf Hf O O O O O O O Hf O O Hf O O Hf O Hf O O O Hf Hf O Hf O O O O O O O O Hf Hf O O O O O V O Be Be O O V O O O O Be Be O V V O V Be O O O O O O V O Be O", "tags": "100111011010110110000010100110101110001000001010011100100010110000110111221221111112122221112211212222122111121212221111221121111111212112222121111111111111111111111111111111111", "positions_angstrom": [[6.699, 8.794, 12.121], [8.244, 7.063, 5.188], [1.873, 1.411, 7.008], [2.076, 2.579, 11.378], [1.818, 3.02, 12.869], [2.425, 6.214, 10.112], [1.326, 9.439, 7.277], [6.652, 4.83, 10.796], [9.913, 2.678, 9.647], [7.905, 9.722, 8.484], [6.629, 1.01, 11.654], [9.821, 8.393, 6.467], [6.306, 6.07, 11.76], [8.567, 7.27, 16.021], [4.308, 3.884, 6.397], [8.61, 9.435, 14.417], [5.467, 3.867, 10.235], [9.495, 9.501, 8.814], [7.973, 9.884, 5.273], [5.726, 4.216, 5.674], [7.394, 2.097, 5.541], [3.8, 10.243, 7.502], [8.223, 1.969, 13.398], [7.485, 3.846, 7.59], [7.337, 5.597, 9.526], [7.238, 3.66, 5.977], [0.405, 1.994, 6.757], [0.789, 2.613, 10.439], [7.461, 3.717, 11.669], [1.698, 5.361, 7.744], [4.631, 3.64, 15.388], [2.68, 9.256, 8.124], [3.042, 3.734, 10.564], [3.088, 10.093, 11.053], [8.864, 1.842, 10.594], [7.784, 0.582, 7.603], [1.443, 4.853, 6.213], [3.001, 4.612, 5.702], [4.677, 9.891, 10.889], [8.394, 4.509, 5.199], [8.338, 4.94, 8.448], [3.43, 1.327, 7.397], [1.965, 6.646, 8.683], [0.536, 7.417, 8.74], [6.572, 7.32, 12.765], [4.382, 4.26, 8.001], [9.403, 4.192, 9.43], [0.031, 8.687, 7.869], [7.431, 8.528, 7.445], [2.387, 9.703, 9.649], [2.852, 1.186, 11.322], [5.225, 7.306, 13.689], [0.649, 3.451, 6.12], [0.347, 5.81, 5.41], [7.005, 9.76, 9.767], [4.195, 2.248, 6.31], [9.213, 5.822, 5.725], [9.158, 5.789, 7.352], [6.24, 10.003, 11.152], [9.852, 1.128, 5.877], [4.396, 3.996, 17.0], [9.01, 7.885, 14.518], [8.248, 0.815, 6.049], [3.086, 7.684, 8.064], [8.273, 8.459, 6.03], [10.147, 2.132, 8.152], [3.904, 6.371, 13.769], [4.187, 3.414, 9.372], [3.798, 1.894, 8.869], [7.799, 2.132, 11.784], [3.407, 5.673, 12.478], [3.463, 2.598, 14.948], [9.23, 1.465, 22.423], [5.306, 10.301, 23.124], [7.655, 5.973, 19.716], [4.032, 3.159, 24.321], [5.505, 6.622, 22.811], [3.513, 0.861, 19.382], [7.301, 7.358, 21.817], [3.361, 5.194, 20.234], [2.801, 7.045, 14.795], [10.211, 6.404, 20.54], [5.041, 7.17, 16.715], [2.926, 8.184, 24.068], [2.472, 9.317, 12.292], [1.138, 4.835, 22.628], [5.399, 3.088, 22.781], [7.859, 1.422, 23.959], [0.468, 6.831, 22.611], [7.988, 7.056, 13.538], [5.024, 6.706, 20.662], [6.756, 0.558, 20.354], [2.685, 4.838, 23.93], [3.486, 10.139, 24.516], [8.858, 4.244, 22.0], [2.291, 6.98, 20.895], [10.567, 3.033, 22.888], [1.427, 1.589, 19.57], [6.105, 8.57, 23.613], [6.954, 6.409, 24.308], [3.892, 4.742, 22.285], [6.42, 4.807, 22.404], [5.032, 0.456, 14.362], [8.82, 9.943, 23.921], [1.231, 8.779, 23.158], [9.574, 0.647, 14.443], [5.368, 4.593, 19.334], [10.232, 4.459, 19.686], [7.214, 4.229, 20.424], [8.081, 8.043, 23.482], [7.809, 1.381, 15.797], [9.228, 3.092, 24.441], [7.15, 5.38, 17.256], [1.554, 3.168, 24.493], [1.656, 6.593, 24.372], [1.21, 1.176, 22.953], [5.359, 9.864, 21.004], [5.935, 6.561, 18.542], [0.614, 2.325, 15.208], [8.3, 9.974, 20.752], [10.317, 10.272, 22.36], [3.959, 8.212, 22.41], [1.734, 4.635, 16.078], [3.311, 6.047, 16.634], [6.243, 0.479, 24.699], [3.918, 8.372, 20.359], [3.09, 3.223, 19.681], [0.893, 10.633, 20.695], [0.558, 2.985, 20.789], [8.484, 7.863, 20.206], [1.171, 7.222, 18.973], [9.623, 8.309, 22.02], [7.992, 4.735, 23.806], [1.606, 7.19, 16.93], [6.523, 1.36, 22.394], [2.375, 8.858, 19.159], [9.909, 1.048, 18.757], [6.753, 3.174, 24.289], [9.384, 6.468, 23.818], [3.909, 1.362, 22.445], [4.11, 6.45, 24.33], [4.672, 2.646, 18.647], [2.785, 1.558, 24.092], [3.683, 6.494, 18.645], [0.087, 7.594, 14.505], [8.314, 9.938, 17.68], [5.892, 2.562, 20.506], [8.557, 3.411, 19.354], [3.757, 0.656, 15.268], [1.559, 0.226, 17.893], [2.033, 2.287, 14.187], [7.207, 2.259, 14.628], [10.117, 8.583, 18.844], [9.798, 5.86, 18.04], [8.698, 5.728, 16.745], [0.532, 3.144, 17.991], [0.212, 0.239, 13.027], [6.359, 1.171, 18.41], [6.062, 3.164, 14.925], [4.911, 8.729, 16.777], [1.336, 7.389, 15.322], [1.591, 5.213, 19.169], [3.277, 10.231, 18.022], [10.198, 10.178, 17.895], [2.316, 0.602, 14.292], [0.458, 3.611, 16.328], [2.918, 5.316, 11.136], [3.552, 9.566, 16.271], [9.403, 4.387, 15.84], [4.293, 5.159, 14.874], [4.047, 1.285, 17.076], [6.906, 8.201, 19.011], [4.622, 9.129, 18.442], [7.103, 0.308, 16.988], [10.306, 10.337, 16.217], [1.633, 10.235, 13.12], [6.124, 9.662, 16.339]]}, "run_times": ["melt and quench of 2 cells with the learned potential PET-MAD, 64 runs (177 atoms): 2,160 to 5,797 s each on 4 vCPUs (AMD EPYC, Intel Xeon).", "r²SCAN relaxation, 128 runs (177 atoms): 133 to 955 s each on 16 vCPUs (AMD EPYC, Intel Xeon).", "HSE06 single point, 4 runs (177 atoms): 702 to 1,275 s each on 16 vCPUs (AMD EPYC, Intel Xeon)."]}